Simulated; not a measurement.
{"formula": "FeNi4Ru", "space_group": "P-1", "property": "Mössbauer parameters", "of": {"nucleus": "99Ru"}, "method": {"name": "r²SCAN", "program": "dft", "known_error": "In our tests its isomer shifts missed 11 measured ones by 0.06 mm/s on average, of a range of 1.9."}, "notes": ["The parameters are for atoms at rest. Velocities are for the γ ray of 89.4 keV. The coupling is eQVzz, for the excited level's tabulated quadrupole moment Q of +231 mb (Stone, IAEA, INDC(NDS)-0833, 2021).", "The hyperfine field rests on the calculated magnetic order, leaves out its orbital and dipolar parts, which can be as large, and isn't given as a value. In our tests on two oxides, with parallel spins, it was 0.9 and 2.9 times the measured one.", "The isomer shift is against Ru metal, from the density at the nucleus by a straight line that is fitted to the measured shifts of 11 sites. Four of those are complex ions, which we calculated in salts of our own choice. We haven't compared this nucleus's calculated couplings with measured ones.", "The gradients are those of the magnetic state, whose order, uneven filling of the orbitals or slight distortion can give a site a gradient or an asymmetry that the structure's symmetry forbids.", "The remaining notes are on the crystal's structure and ground state.", "r²SCAN puts the magnetic metals Cr, Fe and Co too low in energy beside many of their compounds, so one that has been made can seem unstable, most of all where that element is among its competing phases.", "r²SCAN can give a metal moments that are too large, or that the real one lacks, and can choose the wrong order."], "values": {"sites": {"Ru": {"isomer_shift_mm_per_s": 0.06, "quadrupole_coupling_mm_per_s": -0.33, "Vzz_1e21_V_per_m2": -4.29, "asymmetry": 0.59, "Vzz_axis": "along its bonds to Fe and Ni", "contact_hyperfine_field_T": null}}}, "structure": {"cell": {"a": 4.38, "b": 5.061, "c": 6.661, "alpha": 100.6, "beta": 96.45, "gamma": 106.96}, "sites": [["Fe", "2i", 0.2395, 0.2818, 0.4211], ["Ni", "2i", 0.2491, 0.1158, 0.7456], ["Ni", "2i", 0.2516, 0.6254, 0.7368], ["Ni", "2i", 0.2501, 0.9655, 0.0861], ["Ni", "2i", 0.2545, 0.7915, 0.413], ["Ru", "2i", 0.2484, 0.4617, 0.0763]], "relaxed_in": "r²SCAN", "starting_structure": "a calculated one from the Alexandria database"}, "ground_state": {"method": "r²SCAN", "program": "dft", "energy_above_hull_meV_per_atom": 105, "magnetic_order": "ferromagnetic"}, "notes_on_the_results": {"notes": ["At Ru the calculation gives a contact hyperfine field of −27.2 T, counted as positive along the crystal's net spin moment.", "By Löwdin's projections, Ru's d orbitals hold 7.42 electrons, and dxy + dx²−y² − (dxz + dyz)/2 − dz² is −0.16, with z along the axis of Vzz. These counts move charge from anions to cations, so they compare only between sites with like neighbours, and to about 0.03 electron. A positive imbalance makes Vzz more positive, but uneven p orbitals, which aren't counted, often outweigh it."]}, "run_times": {"this_property": ["r²SCAN single point with electric field gradients, 2 runs (12 atoms, spin-polarised): 4.9 min (693 k-points) and 10 min (1,485 k-points) on 16 vCPUs (Intel Xeon).", "r²SCAN single point (12 atoms, 693 k-points, spin-polarised): 4.4 min on 16 vCPUs (Intel Xeon).", "Together these used 5.2 vCPU-hours."]}}